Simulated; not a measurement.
{"title": "B in place of C, by its depth in H-covered 4H-SiC(11-20)", "sort": "surface segregation", "process": "epitaxy on 4H-SiC from the vapour, or its doping, pretreatment or contamination", "equation": "B (deep) + C (shallow) → B (shallow) + C (deep)", "surface": "H-covered 4H-SiC(11-20): the unreconstructed a-plane. Each dangling bond bears H.", "series": [{"series": "surface segregation, as the face changes (dopant: B; its sublattice: C sites; crystal: 4H-SiC; cover: H)", "what_changes": "the face", "here": "(11-20)"}, {"series": "surface segregation, as its sublattice changes (dopant: B; crystal: 4H-SiC; face: (11-20); cover: H)", "what_changes": "its sublattice", "here": "C sites"}, {"series": "surface segregation, as the dopant changes (its sublattice: C sites; crystal: 4H-SiC; face: (11-20); cover: H)", "what_changes": "the dopant", "here": "B"}], "method": {"slab": "The slab has 8 atomic layers, and was built at the bulk's r²SCAN+rVV10 lattice constants. Its lowest layer is held, as is the underside's ending of H. The top's reconstruction and cover were chosen, and weren't tested against others. The dopant was relaxed from the lattice's sites, and from those with four neighbours in the lattice also with one bond stretched. No other form, such as an interstitial, was searched for. For this record DFT relaxed all but the 32 held atoms of the slab's 160 (BSi₆₄C₆₃H₃₂), in a periodic cell of 10.65 by 10.07 Å at 90° (1.07 nm²) that is 25 Å high.", "dft": "Plane-wave PAW DFT in our DFT code, with a cutoff of 510 eV (around which the plane waves fade out), a 2×2 mesh of k-points shifted from Γ by 0.5 and 0.5 of a step, Gaussian smearing of 0.02 eV and a dipole correction. Each gas is one molecule in a box, at the same cutoff. Structures were converged on r²SCAN+rVV10's own forces, to 0.03 eV/Å unless a doubt says otherwise, by our optimiser, in which a learned potential only chooses the next point. Each energy is then a single point with a search for lower electronic states, magnetic ones included. The values in HSE06-D3(BJ), rev-vdW-DF2, RPBE and ωB97M-V are such single points on r²SCAN+rVV10's structures, and not those methods' own minima or saddles. RPBE has no dispersion term, so can put a state that dispersion binds, as it does a large adsorbed molecule, far too high.", "search": "Each slab was relaxed by DFT from the built lattice, with no search for rebuilt forms, so a lower form may exist."}, "known_errors": ["This sort of step missed our check against measurements. Against 6 measured segregation enthalpies on Si(001) and Ge(001), r²SCAN+rVV10 was off by 0.29 eV on average (53% of their mean size), and too low in 4. On the same structures the error was 0.30 eV (53%) in HSE06-D3(BJ), 0.26 eV (47%) in rev-vdW-DF2, 0.28 eV (51%) in RPBE. Of 9 differences over 0.3 eV between those cases, r²SCAN+rVV10 had the right sign in 8, and was off by 0.39 eV (72%) on average. The references are all one laboratory's, from growth that may not have reached equilibrium, and no compound was checked.", "On our structures, mostly of non-metals, VASP's single points repeated 133 of r²SCAN+rVV10's barriers to 0.008 eV on average (1% of their mean size), and 159 reaction energies to 0.012 eV (1%). A finer k-mesh moved such values by under 0.01 eV on average (under 1%), and by 0.17 eV at most.", "Segregation energies can depend more on the k-mesh than that average, where the dopant gives a carrier. A dopant can also give its carrier to the surface's own states, and its energy then needn't have levelled off by the deep reference's layer.", "Energies are electronic ones, extrapolated to no smearing, with no zero-point, thermal or entropy terms and no spin–orbit coupling. They hold for this slab and coverage, and the slab's size wasn't varied for this case."], "values": [{"quantity": "segregation energy to the top atomic layer", "definition": "The neutral slab's energy with the B atom there, less that with it in the fifth atomic layer, so it's negative where the shallower site is favoured. There is one B atom to 107 Å² of the face, so neither state is the dilute bulk's. Where a layer has several such sites, the lowest counts. In a covered site the B atom starts bonded to that site's H.", "eV": {"r²SCAN+rVV10": -0.26, "HSE06-D3(BJ)": -0.3, "rev-vdW-DF2": -0.17, "RPBE": -0.11}, "agreement": "The slab's 3 methods with dispersion agree on the sign, and span 0.13 eV, or 50% of r²SCAN+rVV10's value. RPBE, without dispersion, has the same sign as r²SCAN+rVV10."}, {"quantity": "segregation energy to the second atomic layer", "definition": "As for the value before, at this site.", "eV": {"r²SCAN+rVV10": -0.05, "HSE06-D3(BJ)": -0.09, "rev-vdW-DF2": -0.01, "RPBE": -0.01}, "agreement": "The slab's 3 methods with dispersion agree on the sign, and span 0.08 eV."}, {"quantity": "segregation energy to the third atomic layer", "definition": "As for the value before, at this site.", "eV": {"r²SCAN+rVV10": -0.01, "HSE06-D3(BJ)": -0.03, "rev-vdW-DF2": 0.0, "RPBE": 0.01}, "agreement": "The slab's 3 methods with dispersion span 0.03 eV."}, {"quantity": "segregation energy to the fourth atomic layer", "definition": "As for the value before, at this site.", "eV": {"r²SCAN+rVV10": -0.02, "HSE06-D3(BJ)": -0.03, "rev-vdW-DF2": -0.01, "RPBE": -0.01}, "agreement": "The slab's 3 methods with dispersion agree on the sign, and span 0.02 eV."}, {"quantity": "segregation energy to the top atomic layer, with that site's H gone to the gas as ½ H₂", "definition": "The energy of the slab with a bare B atom in its top layer and of half a H₂ molecule, less that of the wholly covered slab with the B atom in the fifth atomic layer.", "eV": {"r²SCAN+rVV10": 0.27, "HSE06-D3(BJ)": 0.17, "rev-vdW-DF2": 0.27, "RPBE": 0.26}, "agreement": "The slab's 3 methods with dispersion agree on the sign, and span 0.10 eV, or 37% of r²SCAN+rVV10's value. RPBE, without dispersion, has the same sign as r²SCAN+rVV10."}], "states": {"about": "All of these are r²SCAN+rVV10's, unless a key names another method. An atom's number is its place in the cell, and a bonded neighbour is any atom within about 1.3 times the sum of the covalent radii, which at a saddle can be a mere contact. Atoms' moments are Hirshfeld's. A slab's gap and edges are those of the whole thin slab at its k-points, surface states and underside included, so they aren't the material's own. Those points omit Γ, so they can overstate even the slab's gap, and serve only to compare states. Where a molecule has no bound empty level, its LUMO is a state of its box. The dipole is the whole cell's, and is positive where its positive end is on top.", "each": [{"state": "B in the top atomic layer", "formula": "BSi₆₄C₆₃H₃₂", "forms_relaxed_by_dft": 2, "bonded_neighbours_Å": {"B11": "H153 1.20, Si9 1.96, Si14 2.02, Si29 2.06"}, "bader_charges_e": {"B11": -1.11}, "moments_muB": {"cell": 1.0, "B11": 0.3, "Si29": 0.13, "Si14": 0.12}, "gap_eV": {"r²SCAN+rVV10": 0.91, "HSE06-D3(BJ)": 1.44}, "band_edges_from_the_vacuum_eV": {"r²SCAN+rVV10": {"highest_filled": -5.55, "lowest_empty": -4.64}, "HSE06-D3(BJ)": {"highest_filled": -5.9, "lowest_empty": -4.47}}, "dipole_e_Å": -0.13, "positions_Å": "Si9 4.39 4.94 18.03; B11 4.32 6.89 18.20; Si14 6.19 7.60 17.92; Si29 3.55 7.59 16.41; H153 3.85 7.38 19.18"}, {"state": "B in the second atomic layer", "formula": "BSi₆₄C₆₃H₃₂", "forms_relaxed_by_dft": 4, "bonded_neighbours_Å": {"B23": "Si21 1.92, Si9 1.95, Si25 1.98, Si41 2.01"}, "bader_charges_e": {"B23": -2.5}, "moments_muB": {"cell": 1.0, "B23": 0.25}, "gap_eV": {"r²SCAN+rVV10": 0.59, "HSE06-D3(BJ)": 1.08}, "band_edges_from_the_vacuum_eV": {"r²SCAN+rVV10": {"highest_filled": -5.4, "lowest_empty": -4.81}, "HSE06-D3(BJ)": {"highest_filled": -5.77, "lowest_empty": -4.69}}, "dipole_e_Å": -0.07, "positions_Å": "Si9 4.51 5.09 18.12; Si21 3.58 2.46 16.44; B23 3.60 4.38 16.55; Si25 1.76 5.09 16.39; Si41 4.43 5.06 14.86"}, {"state": "B in the third atomic layer", "formula": "BSi₆₄C₆₃H₃₂", "forms_relaxed_by_dft": 4, "bonded_neighbours_Å": {"B40": "Si38 1.92, Si26 1.93, Si58 1.97, Si41 1.98"}, "bader_charges_e": {"B40": -2.57}, "moments_muB": {"cell": 1.0, "B40": 0.22}, "gap_eV": {"r²SCAN+rVV10": 0.5, "HSE06-D3(BJ)": 0.97}, "band_edges_from_the_vacuum_eV": {"r²SCAN+rVV10": {"highest_filled": -5.32, "lowest_empty": -4.83}, "HSE06-D3(BJ)": {"highest_filled": -5.7, "lowest_empty": -4.73}}, "dipole_e_Å": -0.04, "positions_Å": "Si26 7.14 5.06 16.53; Si38 6.24 2.46 14.90; B40 6.25 4.38 14.95; Si41 4.41 5.08 14.87; Si58 7.09 5.06 13.30"}, {"state": "B in the fourth atomic layer", "formula": "BSi₆₄C₆₃H₃₂", "forms_relaxed_by_dft": 4, "bonded_neighbours_Å": {"B55": "Si53 1.92, Si41 1.92, Si73 1.96, Si57 1.98"}, "bader_charges_e": {"B55": -2.58}, "moments_muB": {"cell": 1.0, "B55": 0.21}, "gap_eV": {"r²SCAN+rVV10": 0.45, "HSE06-D3(BJ)": 0.91}, "band_edges_from_the_vacuum_eV": {"r²SCAN+rVV10": {"highest_filled": -5.3, "lowest_empty": -4.85}, "HSE06-D3(BJ)": {"highest_filled": -5.68, "lowest_empty": -4.77}}, "dipole_e_Å": -0.03, "positions_Å": "Si41 4.47 5.06 14.97; Si53 3.56 2.46 13.37; B55 3.59 4.38 13.40; Si57 1.74 5.08 13.33; Si73 4.43 5.07 11.76"}, {"state": "B in the fifth atomic layer", "formula": "BSi₆₄C₆₃H₃₂", "forms_relaxed_by_dft": 4, "bonded_neighbours_Å": {"B72": "Si70 1.92, Si58 1.93, Si90 1.94, Si73 1.99"}, "bader_charges_e": {"B72": -2.59}, "moments_muB": {"cell": 1.0, "B72": 0.21, "Si73": 0.11}, "gap_eV": {"r²SCAN+rVV10": 0.42, "HSE06-D3(BJ)": 0.89}, "band_edges_from_the_vacuum_eV": {"r²SCAN+rVV10": {"highest_filled": -5.26, "lowest_empty": -4.85}, "HSE06-D3(BJ)": {"highest_filled": -5.66, "lowest_empty": -4.77}}, "dipole_e_Å": 0.0, "positions_Å": "Si58 7.10 5.06 13.44; Si70 6.21 2.46 11.83; B72 6.26 4.38 11.84; Si73 4.39 5.07 11.82; Si90 7.10 5.06 10.23"}, {"state": "B in the top atomic layer, without that site's H", "formula": "BSi₆₄C₆₃H₃₁", "forms_relaxed_by_dft": 1, "bonded_neighbours_Å": {"B8": "Si6 1.93, Si9 1.94, Si26 1.97"}, "bader_charges_e": {"B8": -1.95}, "gap_eV": {"r²SCAN+rVV10": 2.09, "HSE06-D3(BJ)": 2.79}, "band_edges_from_the_vacuum_eV": {"r²SCAN+rVV10": {"highest_filled": -5.46, "lowest_empty": -3.37}, "HSE06-D3(BJ)": {"highest_filled": -5.82, "lowest_empty": -3.03}}, "dipole_e_Å": -0.02, "positions_Å": "Si6 6.24 2.39 18.05; B8 6.03 4.30 17.87; Si9 4.29 5.14 18.06; Si26 7.13 5.05 16.41"}, {"state": "H₂ in the gas", "formula": "H₂", "bonded_neighbours_Å": {"H1": "H2 0.74"}, "bader_charges_e": {"H1": 0.0}, "homo_lumo_gap_eV": {"r²SCAN+rVV10": 10.91, "HSE06-D3(BJ)": 11.48}}]}, "run_times": ["r²SCAN+rVV10 relaxation in our DFT code, with the learned potential PET-MAD choosing the steps, 19 runs (159 to 160 atoms): 92 to 1,520 s each on 16 vCPUs (AMD EPYC, AMD EPYC 9755, Intel Xeon, Intel Xeon 6975P-C).", "r²SCAN+rVV10 single point in our DFT code, with a search for lower electronic states, 19 runs (159 to 160 atoms): 106 to 469 s each on 16 vCPUs (AMD EPYC, Intel Xeon).", "r²SCAN+rVV10 relaxation of a molecule in our DFT code, with the learned potential PET-MAD choosing the steps (2 atoms): 15 s on 8 vCPUs (AMD EPYC).", "r²SCAN+rVV10 single point of a molecule in our DFT code, with a search for lower electronic states (2 atoms): 18 s on 8 vCPUs (AMD EPYC).", "rev-vdW-DF2 single point in our DFT code, with a search for lower electronic states, 6 runs (159 to 160 atoms): 79 to 439 s each on 16 vCPUs (AMD EPYC, Intel Xeon).", "RPBE single point in our DFT code, with a search for lower electronic states, 6 runs (159 to 160 atoms): 75 to 224 s each on 16 vCPUs (AMD EPYC, Intel Xeon).", "HSE06-D3(BJ) single point in our DFT code, with a search for lower electronic states, 6 runs (159 to 160 atoms): 409 to 1,218 s each on 16 vCPUs (AMD EPYC, Intel Xeon).", "ωB97M-V single point in our DFT code, with a search for lower electronic states (159 atoms): 2,428 s on 16 vCPUs (Intel Xeon).", "rev-vdW-DF2 single point of a molecule in our DFT code, with a search for lower electronic states (2 atoms): 9 s on 8 vCPUs (AMD EPYC).", "RPBE single point of a molecule in our DFT code, with a search for lower electronic states (2 atoms): 6 s on 8 vCPUs (AMD EPYC).", "HSE06-D3(BJ) single point of a molecule in our DFT code, with a search for lower electronic states (2 atoms): 9 s on 8 vCPUs (AMD EPYC).", "ωB97M-V single point of a molecule in our DFT code, with a search for lower electronic states (2 atoms): 22 s on 8 vCPUs (AMD EPYC)."]}